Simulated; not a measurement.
{"formula": "GeSi", "crystal": "ordered SiGe", "space_group": "F-43m", "property": "how much a point defect lowers the lattice thermal conductivity", "of": {"defect": "In on Si's site", "site": "4c (0.25, 0.25, 0.25)", "charge": 0, "unpaired_electrons": 1, "masses_amu": {"In": 114.8, "Si": 28.1}, "1e20_per_cm3_as_percent_of_the_atoms": 0.21}, "method": {"programs": "VASP 6.6.1, with our own scripts for the relaxations and force constants", "steps": ["The defect's spin and starting structure were taken from a separate search of ours in VASP, among several structures. By that search's energies in r²SCAN, set against HSE06's band edges, this is its stable charge for Fermi levels from 0 to 0.15 eV above the valence-band top, in a gap of 1.09 eV.", "The aim was to relax it in r²SCAN in supercells of 64 and 216 sites, and in HSE06 and PBEsol in 64, and to take its force constants from moving the nearby atoms by ±0.02 Å, for its scattering of phonons. The runs have a cutoff of 420 eV and one k-point, away from Γ, but for r²SCAN's relaxation in the small supercell, which has 4 symmetric ones."], "sites_in_the_supercells": {"small": 64, "large": 216}}, "no_result": "Relaxed in r²SCAN, in the small supercell with 4 symmetric k-points, its highest filled level lies only 0.03 eV below the lowest empty one of that spin. Its vibrations would then mix those levels, which force constants don't describe.", "structure": {"host": {"cell_in_Å": {"r²SCAN": {"a": 5.553}, "HSE06": {"a": 5.546}, "PBEsol": {"a": 5.56}}, "sites_in_r²SCAN": [["Ge", "4a", 0.0, 0.0, 0.0], ["Si", "4c", 0.25, 0.25, 0.25]], "starting_structure": "a calculated one from the Materials Project"}}, "run_times": ["r²SCAN relaxation in VASP (64 atoms): 662 s on 32 vCPUs (Intel Xeon)."]}